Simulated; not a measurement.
{"formula": "BaCu2Sb2Se6", "space_group": "P-1", "property": "electric field gradients and quadrupole couplings", "method": {"name": "r²SCAN+rVV10", "program": "dft", "known_error": "In our tests on 74 crystals, 83 quadrupole couplings of various elements lay typically 10% from the measured ones, and within 25% four times in five, though small ones can be far off."}, "notes": ["The gradients are for atoms at rest. Vzz is the tensor's principal value of largest size. A coupling is the size of eQVzz/h, for the isotope's tabulated quadrupole moment Q (Stone, IAEA, INDC(NDS)-0833, 2021). A site's number counts its element's sites in the structure's order.", "Spin–orbit coupling is left out, which can move the gradients at and beside Sb. In our tests it moved some heavy elements' by next to nothing, and Bi's in Bi₂Se₃ by over half.", "The remaining notes are on the crystal's structure and ground state.", "r²SCAN+rVV10 puts Cu's and Ag's filled d levels too high, so such a compound's gap is typically 0.6 to 1.1 eV too narrow, and can close."], "caution": "Some of these results are doubtful; see the notes after them.", "structure": {"cell": {"a": 6.063, "b": 7.335, "c": 8.585, "alpha": 77.52, "beta": 72.88, "gamma": 65.78}, "sites": [["Ba", "1a", 0, 0, 0], ["Cu", "2i", 0.4327, 0.1988, 0.6727], ["Sb", "2i", 0.1229, 0.2144, 0.4545], ["Se", "2i", -0.0046, 0.3812, 0.7242], ["Se", "2i", 0.2823, 0.8043, 0.5903], ["Se", "2i", 0.4087, 0.0748, 0.1321]], "relaxed_in": "r²SCAN+rVV10", "starting_structure": "a calculated one from the Alexandria database"}, "values": {"sites": {"Ba": {"Vzz_1e21_V_per_m2": 10.4, "asymmetry": 0.87, "isotope": "137Ba", "quadrupole_coupling_size_MHz": 59.6, "highest_NQR_line_MHz": 33.4}, "Cu": {"Vzz_1e21_V_per_m2": 9.94, "asymmetry": 0.28, "Vzz_axis": "at 85° to its shortest bond (to Se)", "isotope": "63Cu", "quadrupole_coupling_size_MHz": 52.9, "highest_NQR_line_MHz": 26.8}, "Sb": {"Vzz_1e21_V_per_m2": -13.3, "asymmetry": 0.87, "isotope": "121Sb", "quadrupole_coupling_size_MHz": 174, "highest_NQR_line_MHz": 47.1}, "Se1": {"Vzz_1e21_V_per_m2": 21.3, "asymmetry": 0.43}, "Se2": {"Vzz_1e21_V_per_m2": 17.6, "asymmetry": 0.8}, "Se3": {"Vzz_1e21_V_per_m2": 50.3, "asymmetry": 0.23}}}, "ground_state": {"method": "r²SCAN+rVV10", "program": "dft", "energy_above_hull_meV_per_atom": 150, "magnetic_order": "none"}, "notes_on_the_results": {"notes": ["By Löwdin's projections, Cu's d orbitals hold 9.78 electrons, and dxy + dx²−y² − (dxz + dyz)/2 − dz² is −0.03, with z along the axis of Vzz. These counts move charge from anions to cations, so they compare only between sites with like neighbours, and to about 0.03 electron. A positive imbalance makes Vzz more positive, but uneven p orbitals, which aren't counted, often outweigh it.", "Where the asymmetry is near 1, Vzz's sign and axis say little."]}, "run_times": {"this_property": ["r²SCAN+rVV10 single point with electric field gradients (11 atoms, 120 k-points): 21 s on 16 vCPUs (AMD EPYC).", "r²SCAN+rVV10 single point (11 atoms, 120 k-points): 23 s on 16 vCPUs (AMD EPYC).", "Together these used 12 vCPU-minutes."]}}